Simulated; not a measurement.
{"formula": "Co2Si3", "space_group": "P-3m1", "property": "orbital make-up of the electronic states", "method": {"name": "r²SCAN, with Löwdin's projections of the states", "program": "our DFT code", "known_error": "In our tests on 61 crystals, our DFT code and VASP agreed within 0.05 eV on a centre and 1 point on a share nine times in ten, but another choice of orbitals often changes a share by 10 to 60% of itself, and typically moves a centre by 0.1 eV, or by 0.3 for an early metal's d and 0.7 for a metal's p."}, "notes": ["Our DFT code projects the states on free atoms' orbitals, made orthogonal by Löwdin's method, and our own script averages over energy, so counts and shares are approximate.", "A shell's centre is the mean energy of the middle 80% of its filled states, over all its element's atoms, and its marks are the means around their 10% and 90% points. Its count includes its share of the bonds, so a formally empty shell has one too.", "Energies are from the Fermi level, and states are counted down to −12 eV, or −17 for Si 3p. A shell may have gaps between its marks, so its centre is a mean and needn't be a level. Weight in a distant band can pull a mark far out, and the centre too.", "Densities of states are of both spins, and are converged to about 5%, except beside narrow peaks and in dips. Those at the Fermi level are averaged over about 0.1 eV, so beside a steep edge they take in its tail.", "The rest of the states lies in shells that aren't named, such as most elements' outer s, or in no orbital, as between the atoms. Most metals' empty p shells aren't projected on, so their neighbours' counts and shares take in part of that weight.", "The remaining notes are on the crystal's structure and ground state.", "r²SCAN puts the magnetic metals Cr, Fe and Co too low in energy beside many of their compounds, so one that has been made can seem unstable, most of all where that element is among its competing phases."], "values": {"filled_shells": {"Co 3d": {"electrons_per_atom": 8.1, "centre_eV": -3.01, "lower_mark_eV": -5.8, "upper_mark_eV": -1.5}, "Si 3p": {"electrons_per_atom": 2.8, "centre_eV": -5.86, "lower_mark_eV": -10.7, "upper_mark_eV": -2.1}}, "states_at_the_fermi_level_per_eV_per_atom": 0.32, "mean_states_per_eV_per_atom_in_ranges_from_the_fermi_level": {"−1.5 to 0 eV": 0.31, "−0.3 to 0 eV": 0.22, "0 to 0.3 eV": 0.32, "0 to 1.5 eV": 0.37}, "shares_at_the_fermi_level_percent": {"Co 3d": 67, "Si 3p": 22, "the rest": 11}, "states_at_the_fermi_level_per_eV_per_atom_of_its_element": {"Co 3d": 0.53, "Si 3p": 0.12}}, "structure": {"cell": {"a": 3.804, "c": 4.613}, "sites": [["Co", "2d", "1/3", "2/3", 0.1572], ["Si", "1a", 0, 0, 0], ["Si", "2d", "1/3", "2/3", 0.6455]], "relaxed_in": "r²SCAN", "starting_structure": "a calculated one from the Open Quantum Materials Database"}, "ground_state": {"method": "r²SCAN", "program": "our DFT code", "energy_above_hull_meV_per_atom": 60, "magnetic_order": "none"}, "notes_on_the_results": {"notes": ["Within 1.5 eV of the Fermi level the density of states, per eV and atom and averaged over about 0.1 eV, is highest (0.73) at the lower end of that range. Within 1.5 eV of the Fermi level it is lowest (0.14) at −0.30 eV."]}, "run_times": {"this_property": ["Our DFT code, r²SCAN single point with density of states (5 atoms, 968 k-points, 5,600-point k-mesh for the density of states): 20 s on 4 vCPUs (AMD EPYC)."]}}